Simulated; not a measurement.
{"formula": "Ti6NiP2", "space_group": "P-62m", "property": "relaxed structure and formation energy", "method": {"name": "r²SCAN", "program": "dft", "known_error": "On compounds other than oxides and halides in our tests, it missed measured formation enthalpies by 0.06 eV per atom and volumes by 1.6% on average. Its competing phases and elements may have used any of our builds. Put on one zero, their energies agreed within 0.13 meV per atom in nine of ten, but about one magnetic run in fifty ended in another state."}, "notes": ["A learned potential took the relaxation's first steps, and DFT finished it. No distortion of lower symmetry was looked for, except any that an order of spins or orbitals brings, so the crystal may be unstable against one.", "The hull is built from a list of measured and predicted phases of these elements, in the same method. Most of those were relaxed by a learned potential and then loosely by DFT, which in a few left the potential's cell as it was.", "In our tests the cohesive energies of 22 transition metals missed by 0.4 eV per atom on average, and a compound carries its elements' errors in proportion.", "The states at the Fermi level are averaged over about 0.1 eV.", "A label such as Ti1 counts that element's sites, in the structure's order.", "The formation energy is relative to ω-Ti (lower in r²SCAN than its usual form), ferromagnetic fcc Ni and black P (measured enthalpies usually start from red P or else from white P, which lies higher).", "Our list of phases has no other structure of this formula, so none was compared."], "values": {"formation_energy_eV_per_atom": -0.865, "energy_above_hull_meV_per_atom": 24, "cohesive_energy_eV_per_atom": 5.26, "band_gap_eV": 0.0, "states_at_fermi_level_per_eV_per_atom": 0.8, "unenhanced_sommerfeld_coefficient_mJ_per_K2_per_mol_of_atoms": 1.89, "density_g_per_cm3": 5.11, "volume_Å3_per_atom": 14.73, "magnetic_order": "none", "dimensions_of_bonding": 3, "is_polar": false, "nearest_neighbours_Å": {"Ti–Ni": 2.4, "Ti–P": 2.57}, "neighbours": {"Ti1": "4 P at 2.63 Å, 8 Ti (2 at 2.79, 4 at 2.97 and 2 at 3.32 Å) and 1 Ni at 2.81 Å", "Ti2": "2 Ni at 2.40 Å, 2 P at 2.57 Å and 10 Ti at 2.79 to 3.32 Å", "Ni": "9 Ti (6 at 2.40 and 3 at 2.81 Å)", "P": "9 Ti (3 at 2.57 and 6 at 2.63 Å)"}, "shortest_distances_of_other_pairs_Å": {"Ni–Ni": 3.32}, "lowest_mixture_of_other_formulas": [{"formula": "Ti3P", "space_group": "P4_2/n", "share_of_atoms": 0.444, "formation_energy_eV_per_atom": -0.927, "structure_is_from": "the Materials Project"}, {"formula": "Ti2P", "space_group": "Pnma", "share_of_atoms": 0.333, "formation_energy_eV_per_atom": -1.165, "structure_is_from": "OQMD"}, {"formula": "TiNi", "space_group": "Cmcm", "share_of_atoms": 0.222, "formation_energy_eV_per_atom": -0.4, "structure_is_from": "the Materials Project"}], "energy_above_that_mixture_meV_per_atom": 24}, "structure": {"cell": {"a": 6.788, "c": 3.322}, "sites": [["Ti", "3f", 0.4145, 0, 0], ["Ti", "3g", 0.7451, 0, 0.5], ["Ni", "1a", 0, 0, 0], ["P", "2d", "1/3", "2/3", 0.5]], "relaxed_in": "r²SCAN", "before_relaxation": {"source": "a calculated one from the Open Quantum Materials Database", "space_group": "P-62m", "cell": {"a": 6.806, "c": 3.304}, "sites": [["Ti", "3f", 0.415, 0, 0], ["Ti", "3g", 0.7434, 0, 0.5], ["Ni", "1a", 0, 0, 0], ["P", "2d", "1/3", "2/3", 0.5]]}}, "notes_on_the_results": {"notes": ["Through its 4 P, Ti1 shares edges with 8 Ti, and corners with 16 Ti (Ti–P–Ti 69 to 141°). Through its 2 P, Ti2 shares edges with 2 Ti, and corners with 12 Ti (Ti–P–Ti 69 to 141°). That count leaves out Ni.", "The relaxed crystal is itself among the listed phases, one from OQMD.", "No lower state came from starting with parallel or opposed spins."]}, "run_times": {"relaxation_and_ground_state": ["The learned potential PET-OMat, first guess at the structure, which DFT may not use (9 atoms): 8 s on 4 vCPUs (Intel Xeon).", "r²SCAN single point, 15 runs (9 atoms): from 10 s (297 k-points, light settings) to 29 s (297 k-points, spin-polarised, light settings) on 4 vCPUs (AMD EPYC), summing to 4.7 min.", "r²SCAN single point, 3 runs (18 atoms, spin-polarised, light settings): from 14 s (162 k-points) to 25 s (198 k-points) on 16 vCPUs (AMD EPYC), summing to 60 s.", "r²SCAN relaxation (9 atoms, 396 k-points, 6 steps): 22 s on 4 vCPUs (AMD EPYC).", "r²SCAN single point with band energies (9 atoms, 432 k-points, bands at 162 k-points): 12 s on 16 vCPUs (AMD EPYC).", "Together these used 40 vCPU-minutes."]}}